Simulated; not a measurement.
{"formula": "Ca3Al2Si3O12", "space_group": "Ia-3d", "property": "point defect", "of": {"defect": "Li on Ca's site"}, "method": {"name": "r²SCAN supercell at one k-point, searched from several starting structures in PBEsol, corrected for its size, and set against HSE06's band edges", "program": "VASP 6.6.1, with our DFT code for the band edges and the permittivity, and pydefect 0.10.1 for the correction", "known_error": "Twenty-four acceptors' levels were 0.26 eV from measured ones on average, and mostly too deep, and localised holes were up to 0.8 eV too deep; formation energies were 0.5 eV off for Schottky and Frenkel pairs, nearly all in halides, and a like calculation of neutral oxygen vacancies was 0.8 eV off."}, "notes": ["Charges from +1 to −1 were calculated, in a supercell of 80 atoms whose images lie 10.3 Å apart. There, at one mean-value k-point, away from Γ, VASP relaxed ten defect structures with PBEsol, and then, with r²SCAN, the best at each charge that the defect held. A relaxation stops, often at its first step in the second functional, once it is predicted to gain under 4 meV more in the first or 8 meV in the second, and that gain is counted. One that runs out of steps may have up to 50 meV left. The size correction (after Kumagai and Oba) uses a static permittivity of 8.6.", "The remaining notes are on the crystal's structure and ground state.", "The gap in r²SCAN is typically 20 to 30% too narrow, by our tests."], "caution": "Some of these results are doubtful; see the notes after them.", "values": {"host_band_gap_eV": 7.07, "stable_charges": [0, -1], "further_charges_may_be_stable": true, "transition_levels": [{"charges": "0/-1", "above_valence_band_eV": 1.76, "below_conduction_band_eV": 5.31, "kind": "hole localised at the defect"}], "formation_energy_with_fermi_level_at_valence_band_top_eV": {"0": 1.7, "-1": 3.46}, "formation_energy_with_fermi_level_in_mid_gap_eV": -0.07, "growth_for_these_energies": {"favours_the_defect": "most", "chemical_potentials_from_elements_at_0_K_eV": {"Li": -3.11, "Ca": -6.19}, "in_equilibrium_with": ["O₂ gas at 1000 K and 1 bar", "solid Li₂Si₂O₅ from the Materials Project", "solid LiAlSiO₄ from the Materials Project"]}, "unpaired_electrons": {"0": 1, "-1": 0}, "capture_of_a_carrier": {"charge_before": 0, "captures": "electron", "zero_phonon_line_eV": 5.31, "relaxation_energy_eV": 1.41, "mean_phonon_energy_meV": 76, "huang_rhys_factor": 18.5, "classical_barrier_to_nonradiative_capture_eV": 2.69, "emission_peak_if_radiative_eV": 3.9, "emission_width_at_300_K_eV": 0.81}}, "structure": {"cell": {"a": 11.846}, "sites": [["Ca", "24c", 0.125, 0, 0.25], ["Al", "16a", 0, 0, 0], ["Si", "24d", 0.375, 0, 0.25], ["O", "96h", 0.0383, 0.0451, 0.6512]], "relaxed_in": "r²SCAN", "starting_structure": "a measured one from the Crystallography Open Database"}, "ground_state": {"method": "r²SCAN", "program": "our DFT code", "energy_above_hull_meV_per_atom": 0, "magnetic_order": "none"}, "notes_on_the_results": {"notes": ["Aligned by the mean electrostatic potential, HSE06's valence-band top lies 0.86 eV below r²SCAN's, and its conduction-band bottom 0.33 eV above r²SCAN's, whose gap is 5.87 eV with the supercell's settings. Unless it is said below, a deep level stays put while those edges move, so its depth changes by that edge's shift.", "At the level (0/−1) the hole is localised on a single O (one with 1 Al, 1 Ca, 1 Li and 1 Si neighbours). Its energy is taken from the orbital that it empties, in the distorted cell with that orbital filled, since r²SCAN would spread it out, and moves with the valence-band top from r²SCAN to HSE06. It isn't known whether the defect can turn positive, since no starting structure put a second hole into the first one's distortion.", "At a charge of −1, it has 6 O at 2.18 to 2.41 Å, where Ca had 8 O at 2.32 to 2.49 Å (of which 2 O are now 2.91 Å away), and lies 0.4 Å off the site. At a charge of 0 the defect has the localised hole. 73% of its orbital is on one O, with 13% on another O nearby. The first O's bond to Si, of 1.63 Å, lengthens by 0.06 Å, its bond to Al, of 1.88 Å, lengthens by 0.16 Å, its bond to Li, of 2.41 Å, lengthens by 0.31 Å, and its bond to Ca, of 2.42 Å, lengthens by 0.12 Å.", "At a charge of 0 the defect can capture an electron from the conduction-band bottom, which frees 5.31 eV. The atoms then move, by 1.8 amu^½ Å in mass-weighted distance, and give 1.41 eV to phonons, so the emission peaks at 3.90 eV. Of that relaxation, 0.43 eV is the correction for the cell's size, mostly for the ions' polarisation beyond it. The motion and its forces are only those within the cell. By the forces that set off that motion, the phonons' mean energy is 76 meV, and so the Huang–Rhys factor is 18. That makes the band 0.77 eV wide at half its height in the cold, and 0.81 eV at 300 K. The two states' parabolas cross 2.7 eV up, which is the classical barrier to capture without light. Any error in HSE06's gap passes into these energies. Stiff modes rule the phonons' mean energy, so the Huang–Rhys factor is a lower bound. In our tests in GaN, this method's emission peaks were 0.15 to 0.9 eV too low.", "By this method a hole also traps itself in the perfect crystal, by 0.77 eV, so no more than the rest of its depth binds it to the defect.", "With the Fermi level at the valence-band top, the formation energy is 2.84 eV at a charge of +1. By these runs that charge is never stable, and in a larger cell the defect may not keep it.", "O₂ is taken as no richer than at 1000 K and 1 bar, and all else is at 0 K. With the Fermi level less than 3.60 eV below the conduction-band bottom its energy is below zero, so it would form until it had pushed the Fermi level back.", "Only the nearest neighbours are listed, so longer bonds may be left out. HSE06 often makes so wide a gap too narrow, by a few tenths of an eV or, in the widest, by over 2 eV, so levels may lie further from one edge or both than is given, and one just inside the true gap may be missed. The edges' error also passes into the formation energies of charged states, and of those with a shallow or localised carrier."]}, "run_times": {"this_property": ["Our DFT code, r²SCAN single point (80 atoms, 3×3×3 k-mesh): 8 s on 16 vCPUs (AMD EPYC).", "Our DFT code, HSE06 single point (80 atoms, 2×2×2 k-mesh): 2.9 min on 16 vCPUs (AMD EPYC).", "Our DFT code, r²SCAN single point with band energies (80 atoms, 3×3×3 k-mesh, bands at 4 k-points): 12 s on 16 vCPUs (AMD EPYC).", "Our DFT code, r²SCAN DFPT Γ-point phonons, permittivity and Born charges with their ground state (80 atoms, 3×3×3 k-mesh, further k-points of its own for the field's response): 9.0 min on 16 vCPUs (Intel Xeon).", "pydefect, finite-size charge corrections, 20 runs: 2 to 3 s each on 4 vCPUs (AMD EPYC), summing to 48 s.", "Its runs, timed or not, include those on the perfect crystal, and any on an element, but not those behind its hull of competing phases."]}}